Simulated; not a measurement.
{"formula": "HgU2I6", "space_group": "P-31m", "property": "refractive index and optical absorption", "method": {"name": "r²SCAN+rVV10 by independent particles, moved to HSE06's gap, without excitons, local fields, phonons or spin–orbit coupling", "program": "dft", "known_error": "We have no test on magnets, and in our tests on 54 other crystals with direct gaps over 1.2 eV, it missed the refractive index measured below the gap by 3% on average."}, "notes": ["Spin–orbit coupling, which is left out, splits a partly filled f shell, and may change the gap and this spectrum markedly.", "The onsets share the error of HSE06's gap. We have no test on such magnets, and in our tests on four magnetic dioxides of actinides HSE06 missed the measured gap by 0.3 eV on average.", "Coordinates of k are in the reciprocal axes of the conventional cell.", "The remaining notes are on the crystal's structure and ground state.", "A partly filled 5f shell has several states in r²SCAN, and a calculation can end in one that is up to 0.1 eV per atom above the lowest, with another gap and another ranking of the magnetic orders.", "The ground state's moments on uranium are the spins alone, without the orbital moments that spin–orbit coupling brings. The real moments on uranium, and their order, may be quite different, or they may vanish.", "r²SCAN puts the filled 5f levels of uranium too high and the empty ones too low, so the real gap may be much wider than r²SCAN's, as it was by 1.5 to 2 eV in our tests of three dioxides.", "With spin–orbit coupling a gap in r²SCAN+rVV10 is usually too narrow, so it needn't be nearer the real one than the gap without.", "r²SCAN+rVV10 can choose the wrong magnetic order, or give one to a crystal that really has none."], "caution": "The crystal's structure or ground state is in some doubt; see the notes after the results.", "structure": {"cell": {"a": 8.011, "c": 7.713}, "sites": [["Hg", "1a", 0, 0, 0], ["U", "2d", "1/3", "2/3", 0.5], ["I", "6k", 0.3804, 0, 0.2547]], "relaxed_in": "r²SCAN+rVV10", "starting_structure": "a calculated one from the Alexandria database"}, "values": {"refractive_index_at_long_wavelengths": 2.05, "electronic_permittivity": 4.2, "refractive_index_at_589_nm": 2.2, "refractive_index_at_589_nm_by_polarisation": {"across c": 2.22, "along c": 2.15}, "birefringence_at_long_wavelengths": 0.027, "birefringence_at_589_nm": 0.08, "abbe_number": null, "onset_of_direct_absorption_at_1_per_μm_eV": 2.44, "onset_above_band_gap_eV": 0.09, "onset_of_direct_absorption_at_10_per_μm_eV": 2.53, "direct_absorption_at_589_nm_per_μm": 0, "efficiency_of_an_ideal_solar_cell_0.5_μm_thick_by_direct_absorption_percent": 11.4}, "ground_state": {"method": "r²SCAN+rVV10", "program": "dft", "energy_above_hull_meV_per_atom": 139, "magnetic_order": "ferromagnetic", "kind_of_order_is_decided_in_this_method": false}, "notes_on_the_results": {"notes": ["Every transition is moved up by 1.25 eV, which makes the least direct gap 2.44 eV, as in HSE06. The band gap in HSE06 is 2.34 eV, and without a phonon or the flip of a spin nothing is absorbed between the two.", "The transition across r²SCAN+rVV10's least direct gap, at a point near k = (0.29, 0.29, 0.13), is weak: its Kane energy 2|p|²/m is 0.06 eV, as a mean over polarisations (0.05 across c and 0.08 along c). That is summed over the 2 transitions within about 0.03 eV of the lowest. The first transition at that point whose mean Kane energy is 1 eV or more lies 1.76 eV higher. But absorption is strong just above that gap, so the transition across the least direct gap doesn't describe the edge.", "Up to 9 eV, the mean ε₂, smoothed by 0.1 eV, has 6 peaks, of which the lowest in energy and the most prominent are 1.7 at 2.6 eV, 1.3 at 3.7 eV, 5.1 at 5.9 eV and 5.7 at 7.9 eV.", "The mean index rises by 0.3660 from 656 to 486 nm, for an Abbe number of 3.3, which doesn't count, since the crystal absorbs at or near those wavelengths.", "Sunlight (AM1.5G) offers 8.3 mA/cm² above the band gap of 2.34 eV, of which a film 500 nm thick on a mirror, with no reflection at its front, absorbs 6.1 by direct transitions. With only the radiative loss of a perfect absorber with that gap, a film's efficiency would be 11.4%. That is as uncertain as the absorption near the edge.", "The shift exceeds the gap that it corrects, so the strength of the absorption near the edge is uncertain. Where that absorption is strong, the index is uncertain too, even at long wavelengths. In a magnet one shift for all transitions is crude, and those within an ion's own shell, which colour many such crystals, are missing. With uranium, spin–orbit coupling could lower the edge by anything from almost nothing to about 1.2 eV, and no value from this spectrum is corrected for that. If p, d or f levels of Hg, uranium and I form a band edge, spin–orbit coupling mixes them, which can brighten a weak or forbidden transition, though not one that parity forbids. r²SCAN+rVV10 misplaces the f levels of uranium, so the transitions from or to them are unreliable.", "The remaining notes are on the crystal's structure and ground state.", "The crystal's relaxation moved far from the starting structure.", "The crystal's strongest bonds, judged by their lengths, formed layers before its relaxation, and now form a three-dimensional network.", "The magnetic order is undecided, since the states that were compared may fill their orbitals differently."]}, "run_times": {"this_property": ["HSE06 single point with band energies (9 atoms, 3×3×3 k-mesh, bands at 5 k-points, spin-polarised): 4.3 min on 16 vCPUs (AMD EPYC).", "HSE06 single point with band energies (9 atoms, 3×3×3 k-mesh, bands at 5 k-points, spin-polarised): 2.3 min on 32 vCPUs (Intel Xeon).", "PBEsol+U single point, 6 runs (9 atoms, 2×2×2 k-mesh, spin-polarised): 14 s to 5.5 min each on 4 vCPUs (Intel Xeon), summing to 20 min.", "PBEsol+U search for the lowest filling of the orbitals (9 atoms, 2×2×2 k-mesh, spin-polarised, light settings): 5.7 min on 4 vCPUs (Intel Xeon).", "r²SCAN+rVV10 single point with independent-particle optics, 2 runs (9 atoms, 5×5×5 k-mesh, spin-polarised): 6.6 min (1 k-point for the optics, 42 empty bands) and 13 min (94 empty bands, k·p interpolation between the k-points) on 16 vCPUs (Intel Xeon).", "Together these used 9.4 vCPU-hours."]}}